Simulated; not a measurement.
{"formula": "ZrFeIr", "space_group": "Imma", "property": "altermagnetism and spin splitting", "method": {"name": "r²SCAN", "program": "dft", "known_error": "Its classing of a given order agreed with a second analysis for all 137 antiferromagnets in our tests, so it is as sure as the calculated order and structure."}, "notes": ["The values leave out spin–orbit coupling.", "The remaining notes are on the crystal's structure and ground state.", "r²SCAN puts the magnetic metals Cr, Fe and Co too low in energy beside many of their compounds, so one that has been made can seem unstable, most of all where that element is among its competing phases.", "r²SCAN can give a metal moments that are too large, or that the real one lacks, and can choose the wrong order."], "caution": "The crystal's structure or ground state is in some doubt; see the notes after the results.", "values": {"is_altermagnet": false, "largest_spin_moment_within_a_sphere_μB": 2.79, "best_other_order_less_best_altermagnet_meV_per_magnetic_atom": -142}, "structure": {"cell": {"a": 4.912, "b": 5.39, "c": 7.196}, "sites": [["Zr", "4e", 0, 0.25, 0.622], ["Fe", "4c", 0.25, 0.25, 0.25], ["Ir", "4a", 0, 0, 0]], "relaxed_in": "r²SCAN", "starting_structure": "a calculated one from the Open Quantum Materials Database"}, "ground_state": {"method": "r²SCAN", "program": "dft", "energy_above_hull_meV_per_atom": 22, "magnetic_order": "antiferromagnetic"}, "notes_on_the_results": {"notes": ["In the calculated order, spins are parallel out to 2.46 Å, and opposed in half of the Fe–Fe pairs at 4.50 Å and in none at 4.91 Å. The real crystal's pattern can be another.", "It isn't an altermagnet, since a translation takes one spin's atoms to the other's, which makes the two spins' bands the same at every k-point. Of the orders that were searched, the best altermagnet lies 142 meV per Fe higher. That compares the best order of each sort on the structure and k-points of the search's rougher runs, and so leaves out what each gains by relaxing.", "The remaining notes are on the crystal's structure and ground state.", "In its magnetic order, a distortion strains the crystal by up to 0.3%, which is averaged out in the structure that is given."]}}